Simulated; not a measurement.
{"formula": "Au2In2Se3S", "space_group": "C2", "property": "spin–orbit splittings at the band edges", "method": {"name": "r²SCAN with spin–orbit coupling", "program": "dft", "known_error": "In our tests on 11 semiconductors with no atom heavier than tellurium, r²SCAN's split-off energies were typically 5% under the measured ones (in Carrier and Wei, arXiv:cond-mat/0403409), while its gaps are usually too narrow, and its spin splittings have had only one test against measurement (Sakano et al., arXiv:1205.3005)."}, "notes": ["The bands, and so the gap, were made self-consistent with spin–orbit coupling, with no atom moved.", "Coordinates of k are in the reciprocal axes of the conventional cell.", "The remaining notes are on the crystal's structure and ground state.", "The gap in r²SCAN+rVV10 is typically 20 to 30% too narrow, by our tests.", "With spin–orbit coupling a gap in r²SCAN+rVV10 is usually too narrow, so it needn't be nearer the real one than the gap without."], "caution": "The crystal's structure or ground state is in some doubt; see the notes after the results.", "structure": {"cell": {"a": 12.524, "b": 6.088, "c": 6.197, "beta": 118.8}, "sites": [["Au", "4c", 0.1295, 0, 0.6977], ["In", "4c", 0.1294, 0.489, 0.3454], ["Se", "2a", 0, 0.2223, 0], ["Se", "4c", 0.269, 0.3067, 0.778], ["S", "2b", 0, 0.7012, 0.5]], "relaxed_in": "r²SCAN+rVV10", "starting_structure": "a calculated one from the Open Quantum Materials Database"}, "values": {"r²SCAN_gap_without_the_coupling_eV": 1.58, "r²SCAN_gap_with_the_coupling_eV": 1.45, "valence_top_at": "near k = (0.88, 0, −0.31)", "conduction_bottom_at": "near k = (0.08, 0, −0.08)", "valence_spin_splitting_meV": 150, "conduction_spin_splitting_meV": 25, "conduction_spin_splitting_coefficient_α_eV_Å": 0.34}, "ground_state": {"method": "r²SCAN+rVV10", "program": "dft", "energy_above_hull_meV_per_atom": 67, "magnetic_order": "none"}, "notes_on_the_results": {"notes": ["Without the coupling, neither edge is a threefold level that lies clear of the other bands, so no split-off energy is given.", "Spins at the valence edge: the band's two branches lie 151 meV apart. The edge lies 0.193 Å⁻¹ from the zone-boundary point k = (1, 0, −0.5), where time reversal makes them meet, and 168 meV higher than the band there. That is more than the splitting, so the edge has been moved by something else, and no linear coefficient describes it. Close to that point the band's branches part by 2αk, with α of 0.86 eV Å along [1 0 −3], 0.44 roughly along [1 0 2], and next to nothing at right angles to both, which doesn't count as the edge's.", "Spins at the conduction edge: the band's two branches lie 25 meV apart. The edge lies 0.084 Å⁻¹ from Γ, where time reversal makes them meet, and 14 meV lower than the band there. Near Γ they part by 2αk, with a linear coefficient α of 0.34 eV Å along [0 1 0], 0.26 roughly along [1 0 3], and 0.06 at right angles to both. The edge's offset is partly in a direction with less splitting, and parts the levels only as 0.044 Å⁻¹ would at the largest α. The spins mix Rashba's pattern with Dresselhaus's. Their component along any one axis makes up at most 64% of their squared length, with each direction of k weighted by its splitting squared. Rashba's pattern makes up 20% of the spins' squared length, with the same weights.", "The remaining notes are on the crystal's structure and ground state.", "The crystal's relaxation moved far from the starting structure."]}, "run_times": {"this_property": ["r²SCAN single point, 2 runs (8 atoms): 14 s (48 k-points) and 38 s (200 k-points) on 4 vCPUs.", "r²SCAN single point with band energies, 3 runs (8 atoms, 48 k-points): from 14 s (bands at 15 k-points) to 40 s (bands at 107 k-points) on 4 vCPUs (AMD EPYC), summing to 76 s.", "r²SCAN+SOC single point with band energies (8 atoms, 48 k-points, with a search for the band edges over many further k-points): 43 s on 16 vCPUs (AMD EPYC).", "Together these used 20 vCPU-minutes."]}}